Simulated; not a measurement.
{"formula": "PbWO4", "space_group": "I4_1/a", "property": "the elastic constants, and the bulk, shear and Young's moduli", "method": {"name": "small strains, starting from the crystal as relaxed in RPBE", "program": "our DFT code", "run_in": "RPBE", "as_run": ["Our DFT code strained the relaxed crystal, in RPBE."], "in_general": "The cell is strained slightly along each independent direction, its atoms are relaxed, and the elastic constants are read from the stresses, in the ground state's own method and magnetic order. The moduli are Hill's means for a dense polycrystal at 0 K. They say how a perfect crystal gives at first, and nothing of when it yields or breaks. Our DFT code, VASP or ABINIT gives the forces and stresses, and our own scripts fit the constants to them. Outside our DFT code they also relax the atoms, and they correct VASP's stress for its cutoff."}, "notes": ["Our DFT code strained the relaxed crystal, in RPBE."], "structure": {"origin_choice": 2, "cell": {"a": 5.61, "c": 12.572}, "sites": [["Pb", "4a", 0, 0.25, 0.125], ["W", "4b", 0, 0.25, 0.625], ["O", "16f", 0.1319, 0.0164, 0.7042]], "relaxed_in": "RPBE", "starting_structure": "a measured one from the Crystallography Open Database"}, "values": {"bulk_modulus_in_GPa": 55, "shear_modulus_in_GPa": 17, "Young's_modulus_in_GPa": 46}, "notes_on_the_results": {"notes": ["Elastic constants in GPa (atoms relaxed under strains of about 1%, x along a and y in the plane of a and b): C₁₁ = 81.8, C₁₂ = 49.2, C₁₃ = 40.9, C₃₃ = 70.2, C₄₄ = 15.3, C₆₆ = 24.5, C₁₆ = −8.1.", "A polycrystal, by Hill's mean: bulk modulus 54.7 GPa, shear modulus 17.0 GPa, Young's modulus 46.2 GPa, Poisson's ratio 0.36."]}, "run_times": {"this_calculation": ["Our DFT code, RPBE relaxation in a fixed cell for the elastic constants, 4 runs (12 atoms, 5×5×5 k-mesh): from 14 s (7 steps) to 28 s (6 steps) on 16 vCPUs (Intel Xeon), summing to 88 s.", "Our DFT code, RPBE relaxation in a fixed cell for the elastic constants (12 atoms, 5×5×5 k-mesh, 1 step): 11 s on 4 vCPUs (Intel Xeon).", "Together these used 24 vCPU-minutes."]}}